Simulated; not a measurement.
{"series": "Co adatoms on monolayer h-BN, under strain", "what_changes": "the biaxial strain", "about": "These values are gathered from the members' own records, and the series may have further members that aren't given here. A pair of members is compared in the methods that have both. The methods disagree on it if two put it in opposite orders, each by more than any stated margin, and it's otherwise too close to tell if one is within that margin. Signs are counted likewise. A percentage is null where the mean size is within the margin. Agreement between methods doesn't show that they're right.", "quantities": [{"quantity": "barrier for hopping, in the easiest direction, in eV", "methods_and_checks": ["Plane-wave PAW in the DFT code. Sites and paths were searched on a learned potential that was corrected to each member's first method, and were converged in every semilocal one, while any hybrid's values are single points. A barrier for hopping is the highest saddle on the lowest route that was found from the adatom's lowest site to a copy of it, less that site's energy. On flat faces, mostly of metals, r²SCAN+rVV10's barriers have a median error of 26% against 87 measurements, which misses our mark of 20%. Only 9 of them weren't on metals."], "members": [{"member": "no strain", "note": "Its own record lists a doubt.", "r²SCAN+rVV10": 0.135, "HSE06": 0.022}, {"member": "1.5% of biaxial tension", "note": "Its own record lists a doubt.", "r²SCAN+rVV10": 0.144, "HSE06": 0.027}, {"member": "3% of biaxial tension", "note": "Its own record lists a doubt.", "r²SCAN+rVV10": 0.152, "HSE06": 0.026}]}, {"quantity": "adsorption energy, in eV", "methods_and_checks": ["Plane-wave PAW in the DFT code. Sites and paths were searched on a learned potential that was corrected to each member's first method, and were converged in every semilocal one, while any hybrid's values are single points. An adsorption energy is from the clean slab and the free atom, and is negative where the atom binds. Against 26 measured adsorption energies of metal atoms, nearly all on metals, r²SCAN+rVV10's median error is 26% (0.53 eV; always guessing the measured median gives 15%), and it binds too strongly in 21. That misses our mark of 10%."], "members": [{"member": "no strain", "note": "Its own record lists a doubt.", "r²SCAN+rVV10": -0.75, "HSE06+D3(BJ)": -0.174}, {"member": "1.5% of biaxial tension", "note": "Its own record lists a doubt.", "r²SCAN+rVV10": -0.807, "HSE06+D3(BJ)": -0.219}, {"member": "3% of biaxial tension", "note": "Its own record lists a doubt.", "r²SCAN+rVV10": -0.867, "HSE06+D3(BJ)": -0.263}]}]}